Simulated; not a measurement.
{"material": "amorphous Hf₀.₉Sm₀.₁O₁.₉₅ on 4H-SiC", "family": "amorphous insulators on GaN and silicon carbide", "design": {"channel": "4H-SiC", "host": "Hf", "guest": "Sm", "share": 0.1, "nitrogen": 0}, "what": "one periodic stack of amorphous Hf₀.₉Sm₀.₁O₁.₉₅ and 4H-SiC(0001), with two interfaces", "formula": "Hf32Sm4C120H24O82Si120", "method": "Quenched from the melt with the learned potential PET-MAD, and partly relaxed in r²SCAN (our DFT code) with the channel's inner planes held. The barriers use this stack's line-up, HSE06 edges for the channel, and dielectric-dependent PBE0 edges for the vibrating glass. The channel is two mirrored halves, whose backs are capped with hydrogen and face each other across a gap.", "check_against_measurements": {"summary": "Barriers for holes were compared with 18 photoemission values from three groups, mostly of simple oxides on GaN. A change of insulator within one group's values was 0.63 eV off, against 1.03 eV for predicting no change, but among the metal oxides alone it was hardly better than predicting no change. Barriers for electrons failed the same check (1.6 eV off, no better than no change), and oxynitrides, the interface's own dipole and the other properties are unchecked.", "properties": {"barrier for holes": {"bar": "missed, with an error in a change of 0.63 eV, where 0.5 was allowed and predicting no change gives 1.03", "least_change_taken_as_resolved": "0.65 eV"}}, "failed": {"barrier for electrons": "an error in a change of 1.63 eV, against a bar of 0.50 and 1.60 for predicting no change"}}, "known_limit": "Against 12 measured cases on GaN and SiC, ten of this method's conduction edges were within about 0.8 eV, as often high as low. MgO's was about 3 eV too low, and that of an oxide of Al and Ti 1.5 eV too high. So a change in the barrier for electrons between insulators was no better than predicting none. Where our DFT code holds a lanthanide's 4f shell in the core, it uses pslibrary's PAW files with an added f projector. That projector was set by agreement with VASP, so a repeat in VASP isn't wholly independent.", "caveats": ["The learned potential treated Sm as Y. DFT has Sm with its 4f shell in the core, so the edges leave out any 4f levels.", "By our own rule, a cell is partly crystallised if its cations' strongest Bragg peak is over half a perfect crystal's. Glassy ones have 0.15 to 0.4 of it, and some lie between.", "The hybrid's gaps of these glasses can miss those of real films by about 2 eV either way. Silica's is 9.9 eV against a measured 8.9 (Afanas'ev and Stesmans, 2000), and MgO's barriers on GaN are 2.3 eV for holes and 0.1 for electrons, against a measured 1.2 and 2.8 (Supardan and colleagues, 2019)."], "against_photoemission": "This very pair wasn't compared. In the check's HfO₂ on 4H-SiC, the insulator's conduction edge over the channel's valence edge is 0.23 eV above one group's measured value, and the barrier for holes is 0.57 eV above one group's measured value. This design may miss by another amount.", "quench_ps": 13.8, "partly_crystallised": false, "strongest_bragg_peak_of_the_cations": 0.403, "barriers_ev": {"electrons": 0.721, "holes": 2.38}, "r2scan_gap_at_one_k_point_ev": 2.78, "largest_force_left_ev_angstrom": 0.108, "structure_from_learned_potential": {"lattice_angstrom": [[9.228, 5.328, 0.0], [-9.228, 5.328, 0.0], [0.0, 0.0, 46.093]], "sites_fractional": [["Si", 0.0006, 0.4995, 0.5954], ["Si", 0.169, 0.8344, 0.5949], ["Si", 0.9993, 0.9989, 0.5946], ["Si", 0.1677, 0.3343, 0.5952], ["Si", 0.3359, 0.6659, 0.5947], ["Si", 0.3332, 0.1645, 0.5939], ["Si", 0.5007, 0.496, 0.5947], ["Si", 0.6654, 0.8348, 0.5957], ["Si", 0.4982, 0.999, 0.595], ["Si", 0.67, 0.3348, 0.5939], ["Si", 0.8387, 0.6683, 0.5965], ["Si", 0.8363, 0.1687, 0.5944], ["C", 0.1687, 0.6665, 0.5819], ["C", 0.3337, 0.9992, 0.5805], ["C", 0.1658, 0.1661, 0.5816], ["C", 0.3354, 0.4997, 0.5809], ["C", 0.5005, 0.8332, 0.5811], ["C", 0.5015, 0.3319, 0.5805], ["C", 0.6688, 0.6675, 0.5831], ["C", 0.833, 0.9991, 0.5812], ["C", 0.6673, 0.1663, 0.5816], ["C", 0.8353, 0.5019, 0.581], ["C", 0.0014, 0.8338, 0.5812], ["C", 0.0019, 0.3345, 0.581], ["Si", 0.167, 0.6665, 0.5404], ["Si", 0.3333, 0.9997, 0.5399], ["Si", 0.1662, 0.1665, 0.5402], ["Si", 0.3336, 0.5, 0.5401], ["Si", 0.5001, 0.8332, 0.5401], ["Si", 0.5003, 0.3332, 0.5398], ["Si", 0.6673, 0.667, 0.5409], ["Si", 0.8331, 0.9995, 0.5401], ["Si", 0.6666, 0.1665, 0.5402], ["Si", 0.8337, 0.5007, 0.5402], ["Si", 1.0, 0.8332, 0.5402], ["Si", 0.0004, 0.3337, 0.5402], ["C", 0.1667, 0.5, 0.5264], ["C", 0.3333, 0.8333, 0.5264], ["C", 0.1667, 1.0, 0.5264], ["C", 0.3333, 0.3333, 0.5264], ["C", 0.5, 0.6667, 0.5264], ["C", 0.5, 0.1667, 0.5264], ["C", 0.6667, 0.5, 0.5264], ["C", 0.8333, 0.8333, 0.5264], ["C", 0.6667, 1.0, 0.5264], ["C", 0.8333, 0.3333, 0.5264], ["C", 0.0, 0.6667, 0.5264], ["C", 0.0, 0.1667, 0.5264], ["Si", 0.1667, 0.5, 0.4853], ["Si", 0.3333, 0.8333, 0.4853], ["Si", 0.1667, 1.0, 0.4853], ["Si", 0.3333, 0.3333, 0.4853], ["Si", 0.5, 0.6667, 0.4853], ["Si", 0.5, 0.1667, 0.4853], ["Si", 0.6667, 0.5, 0.4853], ["Si", 0.8333, 0.8333, 0.4853], ["Si", 0.6667, 1.0, 0.4853], ["Si", 0.8333, 0.3333, 0.4853], ["Si", 0.0, 0.6667, 0.4853], ["Si", 0.0, 0.1667, 0.4853], ["C", 0.1667, 0.6667, 0.4716], ["C", 0.3333, 0.0, 0.4716], ["C", 0.1667, 0.1667, 0.4716], ["C", 0.3333, 0.5, 0.4716], ["C", 0.5, 0.8333, 0.4716], ["C", 0.5, 0.3333, 0.4716], ["C", 0.6667, 0.6667, 0.4716], ["C", 0.8333, 0.0, 0.4716], ["C", 0.6667, 0.1667, 0.4716], ["C", 0.8333, 0.5, 0.4716], ["C", 0.0, 0.8333, 0.4716], ["C", 0.0, 0.3333, 0.4716], ["Si", 0.1667, 0.6667, 0.4307], ["Si", 0.3333, 0.0, 0.4307], ["Si", 0.1667, 0.1667, 0.4307], ["Si", 0.3333, 0.5, 0.4307], ["Si", 0.5, 0.8333, 0.4307], ["Si", 0.5, 0.3333, 0.4307], ["Si", 0.6667, 0.6667, 0.4307], ["Si", 0.8333, 0.0, 0.4307], ["Si", 0.6667, 0.1667, 0.4307], ["Si", 0.8333, 0.5, 0.4307], ["Si", 0.0, 0.8333, 0.4307], ["Si", 0.0, 0.3333, 0.4307], ["C", 1.0, 0.5, 0.4171], ["C", 0.1667, 0.8333, 0.4171], ["C", 0.0, 0.0, 0.4171], ["C", 0.1667, 0.3333, 0.4171], ["C", 0.3333, 0.6667, 0.4171], ["C", 0.3333, 0.1667, 0.4171], ["C", 0.5, 0.5, 0.4171], ["C", 0.6667, 0.8333, 0.4171], ["C", 0.5, 1.0, 0.4171], ["C", 0.6667, 0.3333, 0.4171], ["C", 0.8333, 0.6667, 0.4171], ["C", 0.8333, 0.1667, 0.4171], ["Si", 1.0, 0.5, 0.376], ["Si", 0.1667, 0.8333, 0.376], ["Si", 0.0, 0.0, 0.376], ["Si", 0.1667, 0.3333, 0.376], ["Si", 0.3333, 0.6667, 0.376], ["Si", 0.3333, 0.1667, 0.376], ["Si", 0.5, 0.5, 0.376], ["Si", 0.6667, 0.8333, 0.376], ["Si", 0.5, 1.0, 0.376], ["Si", 0.6667, 0.3333, 0.376], ["Si", 0.8333, 0.6667, 0.376], ["Si", 0.8333, 0.1667, 0.376], ["C", 0.1667, 0.6667, 0.3624], ["C", 0.3333, 0.0, 0.3624], ["C", 0.1667, 0.1667, 0.3624], ["C", 0.3333, 0.5, 0.3624], ["C", 0.5, 0.8333, 0.3624], ["C", 0.5, 0.3333, 0.3624], ["C", 0.6667, 0.6667, 0.3624], ["C", 0.8333, 0.0, 0.3624], ["C", 0.6667, 0.1667, 0.3624], ["C", 0.8333, 0.5, 0.3624], ["C", 0.0, 0.8333, 0.3624], ["C", 0.0, 0.3333, 0.3624], ["H", 0.1667, 0.6667, 0.3391], ["H", 0.3333, 0.0, 0.3391], ["H", 0.1667, 0.1667, 0.3391], ["H", 0.3333, 0.5, 0.3391], ["H", 0.5, 0.8333, 0.3391], ["H", 0.5, 0.3333, 0.3391], ["H", 0.6667, 0.6667, 0.3391], ["H", 0.8333, 0.0, 0.3391], ["H", 0.6667, 0.1667, 0.3391], ["H", 0.8333, 0.5, 0.3391], ["H", 0.0, 0.8333, 0.3391], ["H", 0.0, 0.3333, 0.3391], ["Si", 0.9939, 0.4977, 0.0003], ["Si", 0.1684, 0.8355, 0.9977], ["Si", 0.9974, 0.9983, 0.998], ["Si", 0.1626, 0.3336, 0.9999], ["Si", 0.3306, 0.6678, 0.0005], ["Si", 0.3295, 0.1674, 0.9998], ["Si", 0.4972, 0.5011, 0.9989], ["Si", 0.6635, 0.8309, 0.0011], ["Si", 0.4994, 0.0044, 0.0022], ["Si", 0.6636, 0.3337, 0.9996], ["Si", 0.8298, 0.6658, 0.9991], ["Si", 0.8284, 0.1614, 0.0013], ["C", 0.1634, 0.6673, 0.0127], ["C", 0.3304, 0.0009, 0.0138], ["C", 0.1623, 0.1662, 0.0129], ["C", 0.3306, 0.5002, 0.0131], ["C", 0.4975, 0.8344, 0.014], ["C", 0.4972, 0.334, 0.0129], ["C", 0.6631, 0.6648, 0.0138], ["C", 0.8323, 0.9973, 0.0138], ["C", 0.6664, 0.1694, 0.0142], ["C", 0.829, 0.4992, 0.0136], ["C", 0.0004, 0.8336, 0.0119], ["C", 0.996, 0.3309, 0.0139], ["Si", 0.1659, 0.6672, 0.0542], ["Si", 0.3321, 0.9999, 0.0546], ["Si", 0.1655, 0.1663, 0.0542], ["Si", 0.333, 0.4999, 0.0544], ["Si", 0.4995, 0.8332, 0.0549], ["Si", 0.4997, 0.3338, 0.0542], ["Si", 0.666, 0.666, 0.0545], ["Si", 0.8339, 0.9995, 0.0547], ["Si", 0.667, 0.1678, 0.055], ["Si", 0.8323, 0.4998, 0.0544], ["Si", 0.0005, 0.8336, 0.0537], ["Si", 0.9994, 0.3328, 0.0547], ["C", 0.1667, 0.5, 0.0682], ["C", 0.3333, 0.8333, 0.0682], ["C", 0.1667, 1.0, 0.0682], ["C", 0.3333, 0.3333, 0.0682], ["C", 0.5, 0.6667, 0.0682], ["C", 0.5, 0.1667, 0.0682], ["C", 0.6667, 0.5, 0.0682], ["C", 0.8333, 0.8333, 0.0682], ["C", 0.6667, 1.0, 0.0682], ["C", 0.8333, 0.3333, 0.0682], ["C", 0.0, 0.6667, 0.0682], ["C", 0.0, 0.1667, 0.0682], ["Si", 0.1667, 0.5, 0.1093], ["Si", 0.3333, 0.8333, 0.1093], ["Si", 0.1667, 1.0, 0.1093], ["Si", 0.3333, 0.3333, 0.1093], ["Si", 0.5, 0.6667, 0.1093], ["Si", 0.5, 0.1667, 0.1093], ["Si", 0.6667, 0.5, 0.1093], ["Si", 0.8333, 0.8333, 0.1093], ["Si", 0.6667, 1.0, 0.1093], ["Si", 0.8333, 0.3333, 0.1093], ["Si", 0.0, 0.6667, 0.1093], ["Si", 0.0, 0.1667, 0.1093], ["C", 0.1667, 0.6667, 0.1229], ["C", 0.3333, 0.0, 0.1229], ["C", 0.1667, 0.1667, 0.1229], ["C", 0.3333, 0.5, 0.1229], ["C", 0.5, 0.8333, 0.1229], ["C", 0.5, 0.3333, 0.1229], ["C", 0.6667, 0.6667, 0.1229], ["C", 0.8333, 0.0, 0.1229], ["C", 0.6667, 0.1667, 0.1229], ["C", 0.8333, 0.5, 0.1229], ["C", 0.0, 0.8333, 0.1229], ["C", 0.0, 0.3333, 0.1229], ["Si", 0.1667, 0.6667, 0.1639], ["Si", 0.3333, 0.0, 0.1639], ["Si", 0.1667, 0.1667, 0.1639], ["Si", 0.3333, 0.5, 0.1639], ["Si", 0.5, 0.8333, 0.1639], ["Si", 0.5, 0.3333, 0.1639], ["Si", 0.6667, 0.6667, 0.1639], ["Si", 0.8333, 0.0, 0.1639], ["Si", 0.6667, 0.1667, 0.1639], ["Si", 0.8333, 0.5, 0.1639], ["Si", 0.0, 0.8333, 0.1639], ["Si", 0.0, 0.3333, 0.1639], ["C", 1.0, 0.5, 0.1774], ["C", 0.1667, 0.8333, 0.1774], ["C", 0.0, 0.0, 0.1774], ["C", 0.1667, 0.3333, 0.1774], ["C", 0.3333, 0.6667, 0.1774], ["C", 0.3333, 0.1667, 0.1774], ["C", 0.5, 0.5, 0.1774], ["C", 0.6667, 0.8333, 0.1774], ["C", 0.5, 1.0, 0.1774], ["C", 0.6667, 0.3333, 0.1774], ["C", 0.8333, 0.6667, 0.1774], ["C", 0.8333, 0.1667, 0.1774], ["Si", 1.0, 0.5, 0.2185], ["Si", 0.1667, 0.8333, 0.2185], ["Si", 0.0, 0.0, 0.2185], ["Si", 0.1667, 0.3333, 0.2185], ["Si", 0.3333, 0.6667, 0.2185], ["Si", 0.3333, 0.1667, 0.2185], ["Si", 0.5, 0.5, 0.2185], ["Si", 0.6667, 0.8333, 0.2185], ["Si", 0.5, 1.0, 0.2185], ["Si", 0.6667, 0.3333, 0.2185], ["Si", 0.8333, 0.6667, 0.2185], ["Si", 0.8333, 0.1667, 0.2185], ["C", 0.1667, 0.6667, 0.2322], ["C", 0.3333, 0.0, 0.2322], ["C", 0.1667, 0.1667, 0.2322], ["C", 0.3333, 0.5, 0.2322], ["C", 0.5, 0.8333, 0.2322], ["C", 0.5, 0.3333, 0.2322], ["C", 0.6667, 0.6667, 0.2322], ["C", 0.8333, 0.0, 0.2322], ["C", 0.6667, 0.1667, 0.2322], ["C", 0.8333, 0.5, 0.2322], ["C", 0.0, 0.8333, 0.2322], ["C", 0.0, 0.3333, 0.2322], ["H", 0.1667, 0.6667, 0.2554], ["H", 0.3333, 0.0, 0.2554], ["H", 0.1667, 0.1667, 0.2554], ["H", 0.3333, 0.5, 0.2554], ["H", 0.5, 0.8333, 0.2554], ["H", 0.5, 0.3333, 0.2554], ["H", 0.6667, 0.6667, 0.2554], ["H", 0.8333, 0.0, 0.2554], ["H", 0.6667, 0.1667, 0.2554], ["H", 0.8333, 0.5, 0.2554], ["H", 0.0, 0.8333, 0.2554], ["H", 0.0, 0.3333, 0.2554], ["Hf", 0.9614, 0.6854, 0.729], ["O", 0.1795, 0.5973, 0.7986], ["O", 0.7265, 0.8052, 0.9031], ["O", 0.1806, 0.4457, 0.7466], ["O", 0.3995, 0.6027, 0.8444], ["O", 0.9752, 0.6834, 0.6842], ["Hf", 0.3364, 0.4849, 0.6566], ["Hf", 0.5376, 0.7366, 0.8767], ["Hf", 0.85, 0.4982, 0.6594], ["O", 0.7084, 0.5741, 0.797], ["O", 0.0663, 0.5684, 0.7288], ["O", 0.4787, 0.5108, 0.8974], ["O", 0.4863, 0.9864, 0.6301], ["O", 0.1961, 0.4866, 0.6874], ["O", 0.1991, 0.8753, 0.743], ["O", 0.9962, 0.9954, 0.9616], ["Hf", 0.5505, 0.6076, 0.8131], ["O", 0.0173, 0.9553, 0.8474], ["O", 0.6622, 0.8504, 0.632], ["O", 0.491, 0.5023, 0.963], ["O", 0.1676, 0.8416, 0.6302], ["O", 0.9883, 0.4954, 0.6305], ["O", 0.3498, 0.665, 0.631], ["O", 0.8173, 0.656, 0.9645], ["O", 0.7049, 0.2595, 0.8473], ["O", 0.8936, 0.1201, 0.8563], ["O", 0.5326, 0.9075, 0.8612], ["O", 0.868, 0.2867, 0.7423], ["Hf", 0.9762, 0.3242, 0.9404], ["O", 0.5407, 0.0606, 0.7398], ["O", 0.9503, 0.1452, 0.9154], ["Hf", 0.4949, 0.2851, 0.6567], ["O", 0.3348, 0.6776, 0.9646], ["Sm", 0.9064, 0.7846, 0.7938], ["O", 0.3534, 0.838, 0.6964], ["Hf", 0.9215, 0.0014, 0.7236], ["Hf", 0.3919, 0.8547, 0.9373], ["O", 0.3398, 0.1643, 0.6291], ["Hf", 0.2293, 0.7937, 0.7801], ["O", 0.8533, 0.6155, 0.9014], ["Hf", 0.7878, 0.9627, 0.9346], ["O", 0.3887, 0.1199, 0.8476], ["O", 0.1398, 0.8819, 0.8064], ["Hf", 0.3315, 0.6346, 0.7199], ["O", 0.8448, 0.1658, 0.6297], ["Hf", 0.5317, 0.0491, 0.8359], ["O", 0.6318, 0.7879, 0.7901], ["O", 0.5049, 0.0183, 0.9667], ["O", 0.8209, 0.1474, 0.9652], ["Hf", 0.5534, 0.4433, 0.7162], ["O", 0.8072, 0.3103, 0.9156], ["O", 0.8913, 0.6186, 0.8467], ["Hf", 0.2096, 0.0766, 0.8246], ["Hf", 0.4204, 0.3189, 0.8767], ["Hf", 0.0465, 0.8672, 0.6595], ["O", 0.9868, 0.9892, 0.6311], ["Hf", 0.2746, 0.317, 0.7574], ["O", 0.1111, 0.4643, 0.9113], ["Hf", 0.7038, 0.1512, 0.71], ["O", 0.8501, 0.3543, 0.6889], ["O", 0.8946, 0.9023, 0.6848], ["O", 0.616, 0.9911, 0.9219], ["O", 0.8374, 0.3839, 0.7993], ["O", 0.3896, 0.7678, 0.7555], ["Hf", 0.87, 0.7699, 0.8749], ["Hf", 0.3498, 0.0171, 0.7152], ["Hf", 0.1881, 0.0248, 0.9345], ["O", 0.1978, 0.9965, 0.6874], ["O", 0.0205, 0.9353, 0.9025], ["Hf", 0.4655, 0.8419, 0.6605], ["O", 0.9822, 0.4798, 0.9655], ["O", 0.3624, 0.0081, 0.9182], ["O", 0.3164, 0.162, 0.9645], ["O", 0.6909, 0.0731, 0.8056], ["O", 0.4188, 0.9365, 0.8003], ["Hf", 0.5865, 0.9332, 0.7707], ["O", 0.5527, 0.3005, 0.9053], ["O", 0.5295, 0.1719, 0.6894], ["O", 0.1785, 0.3465, 0.6305], ["O", 0.2439, 0.2029, 0.9058], ["O", 0.9056, 0.1495, 0.6931], ["O", 0.6747, 0.3434, 0.6302], ["O", 0.754, 0.545, 0.7327], ["O", 0.9921, 0.652, 0.7737], ["Sm", 0.3254, 0.5052, 0.9323], ["O", 0.1936, 0.8534, 0.9614], ["Hf", 0.7362, 0.4511, 0.8263], ["O", 0.652, 0.3261, 0.9633], ["Hf", 0.6027, 0.178, 0.9306], ["O", 0.156, 0.3423, 0.9639], ["O", 0.6933, 0.7276, 0.8489], ["Hf", 0.2084, 0.4598, 0.8235], ["O", 0.6649, 0.8338, 0.9659], ["O", 0.4909, 0.4762, 0.6303], ["O", 0.6503, 0.9891, 0.6798], ["O", 0.3967, 0.7146, 0.9088], ["O", 0.0948, 0.1923, 0.7318], ["Hf", 0.0013, 0.4537, 0.77], ["Hf", 0.049, 0.1197, 0.8795], ["O", 0.6602, 0.4664, 0.6778], ["Sm", 0.9466, 0.4816, 0.8848], ["O", 0.0349, 0.4184, 0.8485], ["Hf", 0.8714, 0.233, 0.8256], ["O", 0.2167, 0.1642, 0.7878], ["O", 0.4421, 0.5287, 0.7338], ["O", 0.8593, 0.6734, 0.6322], ["O", 0.3876, 0.3589, 0.6817], ["O", 0.2186, 0.2562, 0.8504], ["O", 0.4626, 0.6707, 0.6833], ["O", 0.928, 0.849, 0.7484], ["O", 0.4085, 0.2571, 0.7365], ["Hf", 0.8272, 0.0141, 0.6561], ["O", 0.5441, 0.4249, 0.8413], ["Hf", 0.0275, 0.3509, 0.7109], ["Sm", 0.6698, 0.521, 0.9328], ["O", 0.0412, 0.3076, 0.7972], ["O", 0.7407, 0.9895, 0.7388], ["O", 0.3602, 0.458, 0.7946]]}, "structure_after_r2scan": {"lattice_angstrom": [[9.228, 5.328, 0.0], [-9.228, 5.328, 0.0], [0.0, 0.0, 46.093]], "sites_fractional": [["Si", 0.001, 0.4996, 0.5951], ["Si", 0.1698, 0.8349, 0.5945], ["Si", 0.0005, 0.9993, 0.5941], ["Si", 0.1685, 0.3347, 0.5951], ["Si", 0.3366, 0.6662, 0.5943], ["Si", 0.3342, 0.1652, 0.5938], ["Si", 0.5015, 0.4964, 0.5944], ["Si", 0.6662, 0.8355, 0.5954], ["Si", 0.4989, 0.9995, 0.5946], ["Si", 0.6707, 0.3352, 0.5938], ["Si", 0.8395, 0.6688, 0.5962], ["Si", 0.8373, 0.1691, 0.5942], ["C", 0.1692, 0.6667, 0.5819], ["C", 0.3344, 0.9999, 0.5803], ["C", 0.1669, 0.1668, 0.5815], ["C", 0.336, 0.4999, 0.5809], ["C", 0.5011, 0.8336, 0.5809], ["C", 0.5023, 0.3323, 0.5804], ["C", 0.6694, 0.668, 0.5831], ["C", 0.8338, 0.9996, 0.5811], ["C", 0.6682, 0.1667, 0.5815], ["C", 0.8357, 0.502, 0.5809], ["C", 0.0022, 0.8341, 0.581], ["C", 0.0027, 0.3349, 0.581], ["Si", 0.1671, 0.6665, 0.5404], ["Si", 0.3334, 0.9998, 0.5398], ["Si", 0.1664, 0.1666, 0.5402], ["Si", 0.3336, 0.4999, 0.54], ["Si", 0.5002, 0.8332, 0.54], ["Si", 0.5004, 0.3331, 0.5398], ["Si", 0.6673, 0.6671, 0.5408], ["Si", 0.8332, 0.9996, 0.54], ["Si", 0.6667, 0.1666, 0.5402], ["Si", 0.8337, 0.5006, 0.5401], ["Si", 0.0001, 0.8333, 0.5401], ["Si", 0.0006, 0.3338, 0.5401], ["C", 0.1667, 0.5, 0.5264], ["C", 0.3333, 0.8333, 0.5264], ["C", 0.1667, 1.0, 0.5264], ["C", 0.3333, 0.3333, 0.5264], ["C", 0.5, 0.6667, 0.5264], ["C", 0.5, 0.1667, 0.5264], ["C", 0.6667, 0.5, 0.5264], ["C", 0.8333, 0.8333, 0.5264], ["C", 0.6667, 1.0, 0.5264], ["C", 0.8333, 0.3333, 0.5264], ["C", 0.0, 0.6667, 0.5264], ["C", 0.0, 0.1667, 0.5264], ["Si", 0.1667, 0.5, 0.4853], ["Si", 0.3333, 0.8333, 0.4853], ["Si", 0.1667, 1.0, 0.4853], ["Si", 0.3333, 0.3333, 0.4853], ["Si", 0.5, 0.6667, 0.4853], ["Si", 0.5, 0.1667, 0.4853], ["Si", 0.6667, 0.5, 0.4853], ["Si", 0.8333, 0.8333, 0.4853], ["Si", 0.6667, 1.0, 0.4853], ["Si", 0.8333, 0.3333, 0.4853], ["Si", 0.0, 0.6667, 0.4853], ["Si", 0.0, 0.1667, 0.4853], ["C", 0.1667, 0.6667, 0.4716], ["C", 0.3333, 0.0, 0.4716], ["C", 0.1667, 0.1667, 0.4716], ["C", 0.3333, 0.5, 0.4716], ["C", 0.5, 0.8333, 0.4716], ["C", 0.5, 0.3333, 0.4716], ["C", 0.6667, 0.6667, 0.4716], ["C", 0.8333, 0.0, 0.4716], ["C", 0.6667, 0.1667, 0.4716], ["C", 0.8333, 0.5, 0.4716], ["C", 0.0, 0.8333, 0.4716], ["C", 0.0, 0.3333, 0.4716], ["Si", 0.1667, 0.6667, 0.4307], ["Si", 0.3333, 0.0, 0.4307], ["Si", 0.1667, 0.1667, 0.4307], ["Si", 0.3333, 0.5, 0.4307], ["Si", 0.5, 0.8333, 0.4307], ["Si", 0.5, 0.3333, 0.4307], ["Si", 0.6667, 0.6667, 0.4307], ["Si", 0.8333, 0.0, 0.4307], ["Si", 0.6667, 0.1667, 0.4307], ["Si", 0.8333, 0.5, 0.4307], ["Si", 0.0, 0.8333, 0.4307], ["Si", 0.0, 0.3333, 0.4307], ["C", 1.0, 0.5, 0.4171], ["C", 0.1667, 0.8333, 0.4171], ["C", 0.0, 0.0, 0.4171], ["C", 0.1667, 0.3333, 0.4171], ["C", 0.3333, 0.6667, 0.4171], ["C", 0.3333, 0.1667, 0.4171], ["C", 0.5, 0.5, 0.4171], ["C", 0.6667, 0.8333, 0.4171], ["C", 0.5, 1.0, 0.4171], ["C", 0.6667, 0.3333, 0.4171], ["C", 0.8333, 0.6667, 0.4171], ["C", 0.8333, 0.1667, 0.4171], ["Si", 1.0, 0.5, 0.376], ["Si", 0.1667, 0.8333, 0.376], ["Si", 0.0, 0.0, 0.376], ["Si", 0.1667, 0.3333, 0.376], ["Si", 0.3333, 0.6667, 0.376], ["Si", 0.3333, 0.1667, 0.376], ["Si", 0.5, 0.5, 0.376], ["Si", 0.6667, 0.8333, 0.376], ["Si", 0.5, 1.0, 0.376], ["Si", 0.6667, 0.3333, 0.376], ["Si", 0.8333, 0.6667, 0.376], ["Si", 0.8333, 0.1667, 0.376], ["C", 0.1667, 0.6667, 0.3624], ["C", 0.3333, 0.0, 0.3624], ["C", 0.1667, 0.1667, 0.3624], ["C", 0.3333, 0.5, 0.3624], ["C", 0.5, 0.8333, 0.3624], ["C", 0.5, 0.3333, 0.3624], ["C", 0.6667, 0.6667, 0.3624], ["C", 0.8333, 0.0, 0.3624], ["C", 0.6667, 0.1667, 0.3624], ["C", 0.8333, 0.5, 0.3624], ["C", 0.0, 0.8333, 0.3624], ["C", 0.0, 0.3333, 0.3624], ["H", 0.1667, 0.6667, 0.3391], ["H", 0.3333, 0.0, 0.3391], ["H", 0.1667, 0.1667, 0.3391], ["H", 0.3333, 0.5, 0.3391], ["H", 0.5, 0.8333, 0.3391], ["H", 0.5, 0.3333, 0.3391], ["H", 0.6667, 0.6667, 0.3391], ["H", 0.8333, 0.0, 0.3391], ["H", 0.6667, 0.1667, 0.3391], ["H", 0.8333, 0.5, 0.3391], ["H", 0.0, 0.8333, 0.3391], ["H", 0.0, 0.3333, 0.3391], ["Si", 0.9943, 0.4972, 0.0001], ["Si", 0.1679, 0.8347, 0.9979], ["Si", 0.9987, 0.9978, 0.9982], ["Si", 0.1624, 0.3322, 0.0001], ["Si", 0.3307, 0.6669, 0.0003], ["Si", 0.3307, 0.1673, 0.9999], ["Si", 0.4979, 0.5004, 0.9992], ["Si", 0.6642, 0.8301, 0.0009], ["Si", 0.4987, 0.0023, 0.0022], ["Si", 0.6634, 0.3325, 0.9999], ["Si", 0.8318, 0.6662, 0.9993], ["Si", 0.828, 0.16, 0.0014], ["C", 0.1635, 0.6664, 0.0126], ["C", 0.3309, 0.0004, 0.0138], ["C", 0.1635, 0.166, 0.0129], ["C", 0.3307, 0.4996, 0.013], ["C", 0.4979, 0.8332, 0.0138], ["C", 0.4976, 0.3335, 0.0131], ["C", 0.6642, 0.6647, 0.0137], ["C", 0.8326, 0.9966, 0.0136], ["C", 0.6659, 0.1677, 0.0141], ["C", 0.8297, 0.4987, 0.0135], ["C", 0.001, 0.8335, 0.0123], ["C", 0.9957, 0.3302, 0.0138], ["Si", 0.1658, 0.667, 0.0541], ["Si", 0.3322, 0.9998, 0.0546], ["Si", 0.1657, 0.1662, 0.0542], ["Si", 0.333, 0.4998, 0.0544], ["Si", 0.4995, 0.833, 0.0548], ["Si", 0.4997, 0.3336, 0.0543], ["Si", 0.6661, 0.6659, 0.0545], ["Si", 0.8339, 0.9992, 0.0546], ["Si", 0.6668, 0.1674, 0.055], ["Si", 0.8324, 0.4996, 0.0544], ["Si", 0.0006, 0.8335, 0.0538], ["Si", 0.9992, 0.3325, 0.0547], ["C", 0.1667, 0.5, 0.0682], ["C", 0.3333, 0.8333, 0.0682], ["C", 0.1667, 1.0, 0.0682], ["C", 0.3333, 0.3333, 0.0682], ["C", 0.5, 0.6667, 0.0682], ["C", 0.5, 0.1667, 0.0682], ["C", 0.6667, 0.5, 0.0682], ["C", 0.8333, 0.8333, 0.0682], ["C", 0.6667, 1.0, 0.0682], ["C", 0.8333, 0.3333, 0.0682], ["C", 0.0, 0.6667, 0.0682], ["C", 0.0, 0.1667, 0.0682], ["Si", 0.1667, 0.5, 0.1093], ["Si", 0.3333, 0.8333, 0.1093], ["Si", 0.1667, 1.0, 0.1093], ["Si", 0.3333, 0.3333, 0.1093], ["Si", 0.5, 0.6667, 0.1093], ["Si", 0.5, 0.1667, 0.1093], ["Si", 0.6667, 0.5, 0.1093], ["Si", 0.8333, 0.8333, 0.1093], ["Si", 0.6667, 1.0, 0.1093], ["Si", 0.8333, 0.3333, 0.1093], ["Si", 0.0, 0.6667, 0.1093], ["Si", 0.0, 0.1667, 0.1093], ["C", 0.1667, 0.6667, 0.1229], ["C", 0.3333, 0.0, 0.1229], ["C", 0.1667, 0.1667, 0.1229], ["C", 0.3333, 0.5, 0.1229], ["C", 0.5, 0.8333, 0.1229], ["C", 0.5, 0.3333, 0.1229], ["C", 0.6667, 0.6667, 0.1229], ["C", 0.8333, 0.0, 0.1229], ["C", 0.6667, 0.1667, 0.1229], ["C", 0.8333, 0.5, 0.1229], ["C", 0.0, 0.8333, 0.1229], ["C", 0.0, 0.3333, 0.1229], ["Si", 0.1667, 0.6667, 0.1639], ["Si", 0.3333, 0.0, 0.1639], ["Si", 0.1667, 0.1667, 0.1639], ["Si", 0.3333, 0.5, 0.1639], ["Si", 0.5, 0.8333, 0.1639], ["Si", 0.5, 0.3333, 0.1639], ["Si", 0.6667, 0.6667, 0.1639], ["Si", 0.8333, 0.0, 0.1639], ["Si", 0.6667, 0.1667, 0.1639], ["Si", 0.8333, 0.5, 0.1639], ["Si", 0.0, 0.8333, 0.1639], ["Si", 0.0, 0.3333, 0.1639], ["C", 1.0, 0.5, 0.1774], ["C", 0.1667, 0.8333, 0.1774], ["C", 0.0, 0.0, 0.1774], ["C", 0.1667, 0.3333, 0.1774], ["C", 0.3333, 0.6667, 0.1774], ["C", 0.3333, 0.1667, 0.1774], ["C", 0.5, 0.5, 0.1774], ["C", 0.6667, 0.8333, 0.1774], ["C", 0.5, 1.0, 0.1774], ["C", 0.6667, 0.3333, 0.1774], ["C", 0.8333, 0.6667, 0.1774], ["C", 0.8333, 0.1667, 0.1774], ["Si", 1.0, 0.5, 0.2185], ["Si", 0.1667, 0.8333, 0.2185], ["Si", 0.0, 0.0, 0.2185], ["Si", 0.1667, 0.3333, 0.2185], ["Si", 0.3333, 0.6667, 0.2185], ["Si", 0.3333, 0.1667, 0.2185], ["Si", 0.5, 0.5, 0.2185], ["Si", 0.6667, 0.8333, 0.2185], ["Si", 0.5, 1.0, 0.2185], ["Si", 0.6667, 0.3333, 0.2185], ["Si", 0.8333, 0.6667, 0.2185], ["Si", 0.8333, 0.1667, 0.2185], ["C", 0.1667, 0.6667, 0.2322], ["C", 0.3333, 0.0, 0.2322], ["C", 0.1667, 0.1667, 0.2322], ["C", 0.3333, 0.5, 0.2322], ["C", 0.5, 0.8333, 0.2322], ["C", 0.5, 0.3333, 0.2322], ["C", 0.6667, 0.6667, 0.2322], ["C", 0.8333, 0.0, 0.2322], ["C", 0.6667, 0.1667, 0.2322], ["C", 0.8333, 0.5, 0.2322], ["C", 0.0, 0.8333, 0.2322], ["C", 0.0, 0.3333, 0.2322], ["H", 0.1667, 0.6667, 0.2554], ["H", 0.3333, 0.0, 0.2554], ["H", 0.1667, 0.1667, 0.2554], ["H", 0.3333, 0.5, 0.2554], ["H", 0.5, 0.8333, 0.2554], ["H", 0.5, 0.3333, 0.2554], ["H", 0.6667, 0.6667, 0.2554], ["H", 0.8333, 0.0, 0.2554], ["H", 0.6667, 0.1667, 0.2554], ["H", 0.8333, 0.5, 0.2554], ["H", 0.0, 0.8333, 0.2554], ["H", 0.0, 0.3333, 0.2554], ["Hf", 0.9682, 0.6931, 0.7284], ["O", 0.1898, 0.6034, 0.7971], ["O", 0.7304, 0.8103, 0.9019], ["O", 0.1869, 0.4516, 0.7455], ["O", 0.4056, 0.6095, 0.8432], ["O", 0.979, 0.6864, 0.6837], ["Hf", 0.3393, 0.4861, 0.6561], ["Hf", 0.5402, 0.7406, 0.8759], ["Hf", 0.8521, 0.5013, 0.6589], ["O", 0.7095, 0.5761, 0.7948], ["O", 0.0686, 0.5717, 0.728], ["O", 0.4872, 0.5154, 0.8953], ["O", 0.488, 0.9874, 0.6299], ["O", 0.2018, 0.4928, 0.6869], ["O", 0.2085, 0.8809, 0.7429], ["O", 0.0019, 0.997, 0.9619], ["Hf", 0.557, 0.6134, 0.8121], ["O", 0.0216, 0.9624, 0.8459], ["O", 0.6632, 0.8524, 0.6318], ["O", 0.4938, 0.5018, 0.9634], ["O", 0.169, 0.8422, 0.6299], ["O", 0.9895, 0.4966, 0.6303], ["O", 0.3531, 0.6654, 0.6305], ["O", 0.8278, 0.6629, 0.9646], ["O", 0.7213, 0.272, 0.847], ["O", 0.9049, 0.1331, 0.8557], ["O", 0.5383, 0.9126, 0.8599], ["O", 0.8761, 0.2913, 0.7416], ["Hf", 0.9741, 0.321, 0.941], ["O", 0.5477, 0.0649, 0.7393], ["O", 0.9505, 0.1418, 0.9155], ["Hf", 0.4958, 0.286, 0.6565], ["O", 0.3347, 0.6765, 0.9643], ["Sm", 0.9134, 0.7966, 0.7949], ["O", 0.3593, 0.8397, 0.6956], ["Hf", 0.9285, 0.0072, 0.7226], ["Hf", 0.3861, 0.85, 0.9371], ["O", 0.3414, 0.1654, 0.629], ["Hf", 0.2392, 0.8008, 0.7798], ["O", 0.8563, 0.6191, 0.8986], ["Hf", 0.7827, 0.9631, 0.9342], ["O", 0.4, 0.1283, 0.8461], ["O", 0.1551, 0.8901, 0.8067], ["Hf", 0.3394, 0.6389, 0.7191], ["O", 0.8462, 0.1664, 0.6294], ["Hf", 0.5433, 0.0572, 0.835], ["O", 0.6404, 0.7943, 0.7892], ["O", 0.5026, 0.0117, 0.9665], ["O", 0.8194, 0.1438, 0.9652], ["Hf", 0.5596, 0.4492, 0.7159], ["O", 0.8003, 0.3015, 0.917], ["O", 0.8949, 0.6326, 0.8428], ["Hf", 0.2176, 0.0837, 0.8242], ["Hf", 0.4265, 0.3222, 0.8757], ["Hf", 0.0496, 0.869, 0.6589], ["O", 0.9881, 0.9893, 0.6306], ["Hf", 0.2793, 0.321, 0.7567], ["O", 0.1037, 0.4502, 0.9101], ["Hf", 0.71, 0.1557, 0.7092], ["O", 0.8541, 0.3572, 0.6883], ["O", 0.9003, 0.9063, 0.6844], ["O", 0.6126, 0.9888, 0.9215], ["O", 0.8436, 0.3881, 0.7977], ["O", 0.3981, 0.7736, 0.7547], ["Hf", 0.8737, 0.7763, 0.8734], ["Hf", 0.3557, 0.0143, 0.714], ["Hf", 0.1866, 0.0263, 0.9352], ["O", 0.2034, 0.9973, 0.6868], ["O", 0.0283, 0.9394, 0.901], ["Hf", 0.4723, 0.8435, 0.6594], ["O", 0.9836, 0.4801, 0.9651], ["O", 0.3583, 0.0051, 0.9181], ["O", 0.3213, 0.1634, 0.9644], ["O", 0.701, 0.08, 0.8049], ["O", 0.4305, 0.9436, 0.7997], ["Hf", 0.5938, 0.9395, 0.7699], ["O", 0.5523, 0.2959, 0.9042], ["O", 0.5337, 0.173, 0.6889], ["O", 0.1803, 0.3472, 0.6304], ["O", 0.2483, 0.2126, 0.9061], ["O", 0.911, 0.1534, 0.6921], ["O", 0.6755, 0.345, 0.63], ["O", 0.762, 0.5533, 0.7319], ["O", 0.0012, 0.6594, 0.7731], ["Sm", 0.3245, 0.4963, 0.9311], ["O", 0.1915, 0.8529, 0.9614], ["Hf", 0.7424, 0.4584, 0.824], ["O", 0.6511, 0.3231, 0.9637], ["Hf", 0.595, 0.1728, 0.9312], ["O", 0.1518, 0.3364, 0.9641], ["O", 0.6975, 0.7348, 0.8476], ["Hf", 0.2173, 0.4669, 0.822], ["O", 0.6664, 0.8319, 0.9654], ["O", 0.4924, 0.4763, 0.63], ["O", 0.6547, 0.9912, 0.6795], ["O", 0.3958, 0.7148, 0.9076], ["O", 0.1025, 0.1978, 0.7305], ["Hf", 0.009, 0.4611, 0.7687], ["Hf", 0.0552, 0.1256, 0.8796], ["O", 0.6623, 0.4674, 0.6773], ["Sm", 0.9334, 0.4653, 0.8832], ["O", 0.045, 0.427, 0.8463], ["Hf", 0.8823, 0.241, 0.8239], ["O", 0.218, 0.1671, 0.7874], ["O", 0.4485, 0.5348, 0.7332], ["O", 0.8609, 0.6746, 0.6319], ["O", 0.3902, 0.3611, 0.6817], ["O", 0.2271, 0.261, 0.8503], ["O", 0.469, 0.6731, 0.6825], ["O", 0.9386, 0.858, 0.7474], ["O", 0.4181, 0.2669, 0.7372], ["Hf", 0.8313, 0.0163, 0.6555], ["O", 0.5522, 0.4298, 0.8403], ["Hf", 0.0329, 0.3545, 0.7099], ["Sm", 0.6767, 0.5232, 0.9327], ["O", 0.0509, 0.313, 0.7957], ["O", 0.7486, 0.9944, 0.7384], ["O", 0.3683, 0.4625, 0.7936]]}, "definitions": "The barrier for holes is the channel's valence edge less the insulator's, and that for electrons is the insulator's conduction edge less the channel's. By our own rule, the glass's valence edge passes over one filled level for every 20 anions, which in oxides usually puts it 0.2 to 0.7 eV under the highest, and with nitrogen can put it further. Its conduction edge passes over up to as many empty levels that are spread over fewer than ten atoms.", "run_times": ["r²SCAN and HSE06 on the channel's crystal in our DFT code (8 atoms): 8 s on 16 vCPUs (Intel Xeon).", "melt, quench and vibrations of the glass with PET-MAD, 6 runs (106 atoms): 2,158 to 2,263 s each on 4 vCPUs (AMD EPYC).", "r²SCAN relaxation of the glass in our DFT code, 6 runs (106 atoms): 263 to 581 s each on 16 vCPUs (Intel Xeon).", "levels of the glass in our DFT code, once with HSE06 and twice with dielectric-dependent PBE0, 6 runs (106 atoms): 691 to 991 s each on 16 vCPUs (Intel Xeon).", "melt and quench of the insulator on the channel with PET-MAD, 10 runs (286 atoms): 1,383 to 1,623 s each on 16 vCPUs (AMD EPYC).", "r²SCAN relaxation of the stack in our DFT code, 10 runs (382 atoms): 334 to 851 s each on 16 vCPUs (Intel Xeon)."]}